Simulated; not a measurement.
{"formula": "YbIn3", "space_group": "Pm-3m", "property": "sound speeds, the Debye temperature, and rough estimates of the thermal conductivity", "method": {"name": "Christoffel's equation for sound, starting from the crystal as relaxed in r²SCAN+D3", "program": "dft", "run_in": "r²SCAN+D3", "by_quantity": ["Debye temperature, longitudinal speed of sound, transverse speed of sound: r²SCAN+D3, from the elastic constants"], "in_general": "The elastic constants, from strained cells in the ground state's own method, give the speeds and the Debye temperature. Cahill's model gives the conductivity of a glass, and Slack's formula a rough one for the crystal, with no scattering calculated and the anharmonicity guessed from Poisson's ratio. In our test on 51 measured crystals, with r²SCAN's elastic constants, Slack's was typically off by a factor of 2.6, either way. The ground state's own program gives the stresses. Our own scripts fit the elastic constants to them, and apply the published formulas."}, "values": {"longitudinal_sound_speed_of_a_polycrystal_in_km/s": 3.41, "shear_sound_speed_of_a_polycrystal_in_km/s": 2.01, "Debye_mean_of_the_sound_speeds_in_km/s": 2.23, "highest_sound_speed_in_any_direction_in_km/s": 3.5, "lowest_sound_speed_in_any_direction_in_km/s": 1.85, "acoustic_impedance_of_a_polycrystal_in_MRayl": 30.7, "Debye_temperature_from_the_elastic_constants_in_K": 230, "least_lattice_thermal_conductivity_at_300_K_by_Cahill's_model_in_W/(m_K)": 0.48, "lattice_thermal_conductivity_at_300_K_by_Slack's_formula_in_W/(m_K)": null}, "structure": {"cell": {"a": 4.569}, "sites": [["Yb", "1a", 0, 0, 0], ["In", "3c", 0, 0.5, 0.5]], "relaxed_in": "r²SCAN+D3", "starting_structure": "a measured one from the Crystallography Open Database"}, "notes_on_the_results": {"notes": ["Sound, from the elastic constants by the DFT code's r²SCAN+D3: in a polycrystal 3.41 km/s lengthwise and 2.01 in shear, from a bulk modulus of 55.9 GPa, a shear modulus of 36.6 GPa and a density of 9.01 g/cm³. Its acoustic impedance is 30.7 MRayl.", "The three waves' speeds in km/s are 3.28, 2.13 and 2.13 along a. Over all directions they range from 1.85 to 3.50.", "Debye temperature: 230 K, from a mean speed of 2.23 km/s, which is over the single crystal's directions and weights the slowest waves most.", "Cahill's model gives 0.48 W/(m K) at 300 K for the conductivity that its lattice would have as a glass, which is roughly the least that it could have.", "In r²SCAN+D3 it is a metal, whose electrons carry and scatter heat, so Slack's estimate is left out."]}, "run_times": {"this_calculation": ["r²SCAN+D3 relaxation in a fixed cell for the elastic constants, 2 runs (4 atoms, 16×16×16 k-mesh, 1 step): 23 to 34 s each on 16 vCPUs (AMD EPYC)."]}}